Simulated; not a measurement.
{"title": "On amorphous Al₂O₃ with 7.2 F per nm², Zn(CH₃)₂ hands one CH₃ to one Al atom, and leaves with one of the surface's halogen atoms", "sort": "barrier of a ligand exchange", "process": "A model of a step in thermal atomic layer etching. Materials and reagents are varied systematically, so this pair needn't be a known or workable etch.", "equation": "F* + Zn(CH₃)₂ → CH₃* + ZnF(CH₃)", "notation": "A star marks what is bound to the surface. Each gas is the one written molecule, though some would condense or form dimers, as those of Al and Ga do strongly.", "surface": "amorphous Al₂O₃ with 7.2 F per nm². The reacting atom is one of the top Al atoms, chosen for its bonds to F. It starts with 2 O and 2 F as neighbours, of which 1 F is terminal. Only paths that hand the ligand to that atom were searched.", "series": [{"series": "On fluorides and fluorinated surfaces, Zn(CH₃)₂ hands one CH₃ to a metal atom, and leaves with one of the surface's halogen atoms", "what_changes": "the surface", "here": "amorphous Al₂O₃ with 7.2 F per nm²"}, {"series": "On surfaces of Al₂O₃ that end in a halide, Zn(CH₃)₂ hands one CH₃ to a metal atom, and leaves with one of the surface's halogen atoms", "what_changes": "the face or the site", "here": "amorphous Al₂O₃ with 7.2 F per nm²"}, {"series": "On amorphous Al₂O₃ with 7.2 F per nm², a reagent hands one CH₃ to one Al atom, and leaves with one of the surface's halogen atoms", "what_changes": "the reagent", "here": "Zn(CH₃)₂"}], "method": {"slab": "The slab was cut from a glass that the learned potential PET-MAD-S 1.6 quenched from the melt, and that r²SCAN+rVV10 relaxed to zero stress. Its lower part is held, and carries three split water molecules. That potential placed the water, and annealed the slab, and r²SCAN+rVV10 then chose among several forms. The top's F atoms took the places of the hydroxyls from four split water molecules. A search with that potential then led to a lower form of its top, which DFT confirmed and relaxed. For this record DFT relaxed all but the 52 held atoms of the slab's 103 (Al₃₆H₆O₅₃F₈), in a periodic cell of 10.36 by 10.70 Å at 90° (1.11 nm²) that is 27.5 Å high.", "dft": "Plane-wave PAW DFT, with a cutoff of 570 eV (around which the plane waves fade out), the Γ point alone, Gaussian smearing of 0.02 eV and a dipole correction. Each gas is one molecule in a box, at the same cutoff. Structures were converged on r²SCAN+rVV10's own forces, to 0.03 eV/Å unless a doubt says otherwise, by our optimiser, in which a learned potential only chooses the next point. Each energy is then a single point with a search for lower electronic states, magnetic ones included. The values in HSE06-D3(BJ), rev-vdW-DF2, RPBE and ωB97M-V are such single points on r²SCAN+rVV10's structures, and not those methods' own minima or saddles. RPBE has no dispersion term, so can put a state that dispersion binds, as it does a large adsorbed molecule, far too high.", "search": "Paths were searched with the potential PET-MAD (PET-MAD-S 1.6, learned from r²SCAN without spin), with D3(BJ) added. From 26 choices of reacting atoms it relaxed 210 poses with the bonds half made, tried to climb from 40 of them to saddles, and drove the bonds from 20 other starts, and found 31 paths, repeats included. The choices were of these sorts: Zn goes to a terminal F of the same Al atom; Zn goes to a terminal F that isn't bonded to that Al atom; Zn goes to a bridging F of the same Al atom; Zn goes to a bridging F that isn't bonded to that Al atom. 6 of the lowest paths were then tried in DFT. The record gives one that runs downhill from the gas if there is one, and otherwise the lowest, preferring those without side reactions. Each saddle has a negative curvature in DFT, and was followed down on both sides. A lower path, or another reaction altogether, may exist. Any barrier between the gas and the path's start wasn't searched for in DFT. Where a path's products lie above its saddle, it was ranked mostly by their energy in the potential. The potential also searched for deeper bound states, from about 30 starts in which the ligand had already passed.", "zero_point_terms": "They are harmonic, from the vibrations of 14 atoms at and around the reacting bonds, with all the others held.", "warnings": "The optimiser's points go through the program's interface for dynamics, which can warn of a trajectory's energy whenever the search jumps to an unrelated structure. A real change of electronic state at a given structure shows against its single point, and is then listed as a doubt."}, "known_errors": ["This sort missed our check against the temperatures at which chlorosilanes begin to exchange Cl for F on fluoride powders, which tests only an order. Over 14 cases, the path's highest point over the free reagent in r²SCAN+rVV10 put 16 of 22 like pairs (73%) in the measured order, where the mark was 75% and chance gives 50%. No other reagent or sort of surface was tested. Si(CH₃)₄, which doesn't react, lay above SiCl₄ on 5 of the 5 fluorides that have both values, where the mark was 5 of 6. No single step's measured barrier was found.", "A search with twice the effort and another seed led DFT to a highest saddle or a product over 0.1 eV lower in 8 of 28 repeated cases (by up to 1.19 eV), and to another sort of outcome in 3. On bare oxides alone, it found a lower one in 4 of 7. A finer k-mesh changed 14 cases' energies by 0.003 eV on average (0.4% of their mean size), and by at most 0.01.", "Molecules and crystals passed our check of the changes between like cases, against measured or tabulated enthalpies, which include the vibrations that these energies lack. r²SCAN+rVV10's mean errors, with their shares of the enthalpies' mean size, were 0.17 eV (5%) for 19 sublimations of halides, 0.10 eV (9%) for 13 gaseous dimers and adducts, 0.31 eV (33%) for 9 gas reactions that each exchange two to four F for Cl (half of it from InF₃ alone) and 0.33 eV (35%) for 4 reactions that form gaseous acetylacetonates. In the first two groups its values mostly lie above the enthalpies. On r²SCAN+rVV10's structures the four shares were 4, 8, 50 and 52% in HSE06-D3(BJ); 11, 10, 39 and 46% in rev-vdW-DF2; 43, 42, 41 and 53% in RPBE; 4, 5, 35 and 24% in ωB97M-V.", "Energies are electronic ones, extrapolated to no smearing, with no zero-point, thermal or entropy terms and no spin–orbit coupling. They hold for this slab and coverage, and the slab's size wasn't varied for this case."], "doubts": ["This is one patch of 1.1 nm² of one glass, whose sites differ from each other and from other patches'."], "reacting_bonds": {"site_and_mechanism": "Zn goes to a terminal F of the same Al atom", "bonds_to_form": ["C109–Al84", "Zn104–F101"], "bonds_to_break": ["Zn104–C109"], "bonds_free_to_break_or_stay": ["F101–Al84"]}, "outcome": "Two saddles were found on the path. This path's largest rise is from the path's end to the products apart. Off this path, a larger rise is the leaving molecule's desorption (with any later settling of the surface), after the exchange, from the most strongly bound state that a separate search found.", "values": [{"quantity": "barrier", "definition": "The energy of saddle 2 less that of the adsorbed complex. It's the path's largest rise from a minimum to a later saddle. The path itself starts 0.25 eV above the latter, and no barrier between those two was calculated.", "eV": {"r²SCAN+rVV10": 0.45, "HSE06-D3(BJ)": 0.51, "rev-vdW-DF2": 0.54, "RPBE": 0.48, "ωB97M-V": 0.53}, "agreement": "The slab's 4 methods with dispersion span 0.09 eV, or 20% of r²SCAN+rVV10's value.", "zero_point_term_to_add_eV": {"r²SCAN+rVV10": 0.0}}, {"quantity": "saddle's energy from the gas", "definition": "The energy of saddle 2 less that of the reactants apart. It's negative where the saddle lies below the gas's level.", "eV": {"r²SCAN+rVV10": -0.18, "HSE06-D3(BJ)": -0.12, "rev-vdW-DF2": 0.1, "RPBE": 0.71, "ωB97M-V": -0.1}, "agreement": "The slab's 4 methods with dispersion disagree on the sign, and span 0.28 eV, or 156% of r²SCAN+rVV10's value. RPBE, without dispersion, has the opposite sign to r²SCAN+rVV10.", "zero_point_term_to_add_eV": {"r²SCAN+rVV10": 0.03}}, {"quantity": "reverse barrier", "definition": "The energy of saddle 2 less that of the path's end. It's the largest such rise on the way back from the path's end.", "eV": {"r²SCAN+rVV10": 0.87, "HSE06-D3(BJ)": 0.94, "rev-vdW-DF2": 0.86, "RPBE": 0.77, "ωB97M-V": 0.92}, "agreement": "The slab's 4 methods with dispersion span 0.08 eV, or 9% of r²SCAN+rVV10's value.", "zero_point_term_to_add_eV": {"r²SCAN+rVV10": -0.01}}, {"quantity": "largest rise", "definition": "Each method's own largest rise from one state to a later one, between the reactants and the products, among the path's states that it calculated. In r²SCAN+rVV10 it's from the path's end to the products apart.", "eV": {"r²SCAN+rVV10": 1.78, "HSE06-D3(BJ)": 1.73, "rev-vdW-DF2": 1.42, "RPBE": 0.77, "ωB97M-V": 1.72}, "agreement": "The slab's 4 methods with dispersion span 0.36 eV, or 20% of r²SCAN+rVV10's value.", "zero_point_term_to_add_eV": {"r²SCAN+rVV10": -0.03}}, {"quantity": "adsorption energy", "definition": "The energy of the adsorbed complex less that of the reactants apart. It's negative where the gas binds, before it reacts. Only places near the reacting sites were searched.", "eV": {"r²SCAN+rVV10": -0.63, "HSE06-D3(BJ)": -0.63, "rev-vdW-DF2": -0.44, "RPBE": 0.23, "ωB97M-V": -0.63}, "agreement": "The slab's 4 methods with dispersion agree on the sign, and span 0.19 eV, or 30% of r²SCAN+rVV10's value. RPBE, without dispersion, has the opposite sign to r²SCAN+rVV10.", "zero_point_term_to_add_eV": {"r²SCAN+rVV10": 0.03}}, {"quantity": "reaction energy", "definition": "The energy of the products apart less that of the reactants apart. It's negative where the step releases energy. The surface after was relaxed from this path's end, and may not be in its lowest form.", "eV": {"r²SCAN+rVV10": 0.73, "HSE06-D3(BJ)": 0.67, "rev-vdW-DF2": 0.66, "RPBE": 0.71, "ωB97M-V": 0.7}, "agreement": "The slab's 4 methods with dispersion agree on the sign, and span 0.07 eV, or 10% of r²SCAN+rVV10's value. RPBE, without dispersion, has the same sign as r²SCAN+rVV10.", "zero_point_term_to_add_eV": {"r²SCAN+rVV10": 0.01}}, {"quantity": "reaction energy before anything leaves", "definition": "The energy of the path's end less that of the reactants apart.", "eV": {"rev-vdW-DF2": -0.76, "RPBE": -0.06, "ωB97M-V": -1.02}, "zero_point_term_to_add_eV": {"r²SCAN+rVV10": 0.04}}, {"quantity": "desorption energy of what leaves", "definition": "The energy of the products apart less that of the path's end. It includes the surface's relaxation afterwards, and no barrier to it was searched for.", "eV": {"r²SCAN+rVV10": 1.78, "HSE06-D3(BJ)": 1.73, "rev-vdW-DF2": 1.42, "RPBE": 0.77, "ωB97M-V": 1.72}, "agreement": "The slab's 4 methods with dispersion agree on the sign, and span 0.36 eV, or 20% of r²SCAN+rVV10's value. RPBE, without dispersion, has the same sign as r²SCAN+rVV10.", "zero_point_term_to_add_eV": {"r²SCAN+rVV10": -0.03}}, {"quantity": "reaction energy once the surface has settled", "definition": "The same equation's energy, with the surface after in the lowest form that a separate search found for the ligand on that atom. It was relaxed by DFT, at a cutoff of 570 eV throughout, and no path to it was calculated. This record's doubts don't cover that form. In that form the metal atom has moved by 2.9 Å, and the value includes that.", "eV": {"r²SCAN+rVV10": 0.65, "rev-vdW-DF2": 0.42, "RPBE": 0.25, "HSE06-D3(BJ)": 0.63, "ωB97M-V": 0.52}, "agreement": "The slab's 4 methods with dispersion agree on the sign, and span 0.23 eV, or 35% of r²SCAN+rVV10's value. RPBE, without dispersion, has the same sign as r²SCAN+rVV10."}, {"quantity": "energy of the deepest bound state that a separate search found", "definition": "From the reactants apart. The potential proposed it, and DFT relaxed it. The way into it wasn't calculated. In it the exchange is done, and the molecule that is to leave is still adsorbed. It has the bonds Al83–F85 1.85, Al84–C109 1.93, F85–Zn104 2.03, F101–Zn104 2.00, F103–Zn104 2.17 and Zn104–C105 1.91 Å.", "eV": {"r²SCAN+rVV10": -1.19, "HSE06-D3(BJ)": -1.2, "rev-vdW-DF2": -0.9, "RPBE": -0.17, "ωB97M-V": -1.17}, "agreement": "The slab's 4 methods with dispersion agree on the sign, and span 0.30 eV, or 25% of r²SCAN+rVV10's value. RPBE, without dispersion, has the same sign as r²SCAN+rVV10."}, {"quantity": "rise from that state", "definition": "The energy of the leaving gas and the surface after the step, less that state's. It is the leaving molecule's desorption (with any later settling of the surface), after the exchange, from the most strongly bound state that a separate search found. It matters only if the molecule reaches that state. The other values count from the path's own states.", "eV": {"r²SCAN+rVV10": 1.93, "HSE06-D3(BJ)": 1.87, "rev-vdW-DF2": 1.56, "RPBE": 0.88, "ωB97M-V": 1.88}, "agreement": "The slab's 4 methods with dispersion span 0.37 eV, or 19% of r²SCAN+rVV10's value."}], "states": {"about": "All of these are r²SCAN+rVV10's, unless a key names another method. An atom's number is its place in the cell, and a bonded neighbour is any atom within about 1.3 times the sum of the covalent radii, which at a saddle can be a mere contact. Energies count from the surface before the step, with any arriving gas far away. An imaginary wavenumber is from DFT's curvature along a direction that the optimiser's model gave, so its size is a lower limit. Stiff vibrations are the harmonic ones above 1300 cm⁻¹, of the atoms around the reacting bonds alone. A slab's gap and edges are those of the whole thin slab at its k-points, surface states and underside included, so they aren't the material's own. Where a molecule has no bound empty level, its LUMO is a state of its box. The dipole is the whole cell's, and is positive where its positive end is on top. A bond is called parted once it's over a fifth longer than at first, so its atoms can still be bonded neighbours.", "in_order": [{"state": "the surface before the step", "is": "a minimum", "lengths_Å": {"F101–Al84": 1.64}, "bonded_neighbours_Å": {"Al84": "F101 1.64, F100 1.75, O86 1.78, O87 1.80", "F101": "Al84 1.64"}, "bader_charges_e": {"Al84": 2.6, "F101": -0.87}, "gap_eV": {"r²SCAN+rVV10": 4.63, "HSE06-D3(BJ)": 5.66}, "band_edges_from_the_vacuum_eV": {"r²SCAN+rVV10": {"highest_filled": -8.27, "lowest_empty": -3.63}, "HSE06-D3(BJ)": {"highest_filled": -9.13, "lowest_empty": -3.47}}, "dipole_e_Å": -1.2}, {"state": "the arriving gas", "is": "a molecule of ZnC₂H₆", "lengths_Å": {"Zn104–C109": 1.91}, "bonded_neighbours_Å": {"Zn104": "C109 1.91, C105 1.91", "C109": "H111 1.09, H110 1.09, H112 1.09, Zn104 1.91"}, "bader_charges_e": {"Zn104": 0.8, "C109": -0.37}, "homo_lumo_gap_eV": {"r²SCAN+rVV10": 5.91, "HSE06-D3(BJ)": 6.18}}, {"state": "the adsorbed complex", "is": "a minimum off the path, the lowest that was found with the gas whole, which may lie at another site", "energy_eV": -0.63, "lengths_Å": {"Zn104–C109": 1.92, "Zn104–F101": 2.6, "H107–Al89": 2.59}, "bonded_neighbours_Å": {"Al89": "O90 1.82, O81 1.84, O78 1.84, O56 1.91, F71 1.82", "F101": "Al84 1.65", "Zn104": "C109 1.92, C105 1.94", "H107": "C105 1.10", "C109": "H111 1.09, H112 1.09, H110 1.09, Zn104 1.92"}, "bader_charges_e": {"Al89": 2.6, "F101": -0.88, "Zn104": 0.88, "H107": -0.05, "C109": -0.35, "sum over the atoms from the gas": 0.04}, "gap_eV": {"r²SCAN+rVV10": 3.06, "HSE06-D3(BJ)": 3.74}, "dipole_e_Å": -1.09}, {"state": "the path's start", "is": "a minimum", "energy_eV": -0.38, "lengths_Å": {"C109–Al84": 3.41, "Zn104–F101": 2.59, "Zn104–C109": 1.93, "F101–Al84": 1.65}}, {"state": "saddle 1", "is": "a saddle", "energy_eV": -0.22, "lengths_Å": {"C109–Al84": 2.49, "Zn104–F101": 2.28, "Zn104–C109": 1.98, "F101–Al84": 1.69}, "angles_deg": {"Zn104–C109–Al84": 78, "F101–Al84–C109": 84, "C109–Zn104–F101": 84, "Al84–F101–Zn104": 90}, "imaginary_wavenumber_per_cm": 37, "bonded_neighbours_Å": {"Al84": "F101 1.69, F100 1.83, O86 1.80, O87 1.81, C109 2.49", "F101": "Al84 1.69, Zn104 2.28", "Zn104": "C105 1.91, C109 1.98, F101 2.28", "C109": "H111 1.09, H110 1.10, H112 1.10, Zn104 1.98, Al84 2.49"}, "bader_charges_e": {"Al84": 2.6, "F101": -0.88, "Zn104": 0.91, "C109": -0.51}, "gap_eV": {"r²SCAN+rVV10": 3.69, "HSE06-D3(BJ)": 4.4}, "dipole_e_Å": -0.8}, {"state": "intermediate 1", "is": "a minimum", "energy_eV": -0.34, "lengths_Å": {"C109–Al84": 2.18, "Zn104–F101": 2.35, "Zn104–C109": 2.03, "F101–Al84": 1.72}, "other_bonds_since_the_reactants": "Al75–F100 formed, and Al63–F100 parted"}, {"state": "saddle 2", "is": "a saddle", "energy_eV": -0.18, "lengths_Å": {"C109–Al84": 2.15, "Zn104–F101": 2.23, "Zn104–C109": 2.06, "F101–Al84": 1.7}, "angles_deg": {"Zn104–C109–Al84": 79, "F101–Al84–C109": 93, "C109–Zn104–F101": 82, "Al84–F101–Zn104": 84}, "imaginary_wavenumber_per_cm": 126, "bonded_neighbours_Å": {"Al84": "F101 1.70, F100 2.21, O86 1.78, O87 1.80, C109 2.15", "F101": "Al84 1.70, Zn104 2.23", "Zn104": "C105 1.91, C109 2.06, F101 2.23", "C109": "H111 1.09, H110 1.10, H112 1.11, Zn104 2.06, Al84 2.15"}, "bader_charges_e": {"Al84": 2.58, "F101": -0.87, "Zn104": 0.98, "C109": -0.68}, "gap_eV": {"r²SCAN+rVV10": 4.33, "HSE06-D3(BJ)": 5.05}, "dipole_e_Å": -0.56, "other_bonds_since_the_reactants": "Al75–F100 formed, and Al84–F100 parted"}, {"state": "the path's end", "is": "a minimum", "lengths_Å": {"C109–Al84": 1.93, "Zn104–F101": 2.0, "Zn104–C109": 4.74, "F101–Al84": 1.73}, "bonded_neighbours_Å": {"Al84": "F101 1.73, O86 1.80, O87 1.83, C109 1.93", "F101": "Al84 1.73, Zn104 2.00", "Zn104": "C105 1.91, F101 2.00, F100 2.07, F102 2.18", "C109": "H112 1.09, H110 1.09, H111 1.09, Al84 1.93"}, "bader_charges_e": {"Al84": 2.53, "F101": -0.86, "Zn104": 1.11, "C109": -0.75}, "gap_eV": {"r²SCAN+rVV10": 4.31, "HSE06-D3(BJ)": 5.1}, "dipole_e_Å": -0.67, "other_bonds_since_the_reactants": "Al75–F100, F100–Zn104 and F102–Zn104 formed, and Al84–F100 parted"}, {"state": "the surface after the step", "is": "a minimum", "lengths_Å": {"C109–Al84": 1.92}, "stiff_vibrations_per_cm": [1448, 1452, 3021, 3095, 3102], "bonded_neighbours_Å": {"Al84": "F100 1.78, O86 1.80, O87 1.82, C109 1.92", "C109": "H111 1.09, H112 1.09, H110 1.09, Al84 1.92"}, "bader_charges_e": {"Al84": 2.52, "C109": -0.77}, "gap_eV": {"r²SCAN+rVV10": 4.48, "HSE06-D3(BJ)": 5.34}, "band_edges_from_the_vacuum_eV": {"r²SCAN+rVV10": {"highest_filled": -7.68, "lowest_empty": -3.2}, "HSE06-D3(BJ)": {"highest_filled": -8.36, "lowest_empty": -3.02}}, "dipole_e_Å": -0.94}, {"state": "the leaving gas", "is": "a molecule of ZnCH₃F", "lengths_Å": {"Zn104–F101": 1.73}, "stiff_vibrations_per_cm": [1452, 1453, 3039, 3124, 3126], "bonded_neighbours_Å": {"F101": "Zn104 1.73", "Zn104": "F101 1.73, C105 1.89"}, "bader_charges_e": {"F101": -0.72, "Zn104": 1.01}, "homo_lumo_gap_eV": {"r²SCAN+rVV10": 6.9, "HSE06-D3(BJ)": 7.4}}]}, "structures": {"about": "Positions in Å of the reacting groups and the atoms that hold them, with the vacuum along +z. The minima and saddles are r²SCAN+rVV10's. The slab is periodic in its plane, so two bonded atoms may be printed a cell apart.", "the path's start": "Al84 7.90 0.14 15.73; O86 7.71 1.90 15.73; O87 6.60 -0.64 14.77; F100 9.47 0.28 14.96; F101 8.14 -0.66 17.15; F102 9.96 2.38 17.45; Zn104 6.94 0.59 19.08; C105 8.35 0.29 20.34; H106 8.18 0.80 21.30; H107 8.47 -0.77 20.54; H108 9.30 0.66 19.93; C109 5.44 0.98 17.93; H110 4.52 1.03 18.52; H111 5.54 1.94 17.42; H112 5.28 0.20 17.18", "saddle 1": "Al84 7.85 0.11 15.84; O86 7.65 1.89 15.68; O87 6.60 -0.65 14.78; F100 9.41 0.37 14.93; F101 8.54 -1.12 16.77; F102 9.81 2.14 17.39; Zn104 8.23 0.12 18.67; C105 9.65 -0.19 19.90; H106 9.78 0.65 20.58; H107 9.48 -1.08 20.51; H108 10.58 -0.33 19.34; C109 6.46 0.54 17.87; H110 5.89 0.02 18.65; H111 6.22 1.60 17.93; H112 5.96 0.15 16.97", "saddle 2": "Al84 7.64 0.11 16.00; O86 7.55 1.84 15.59; O87 6.56 -0.67 14.81; F100 9.59 0.63 15.10; F101 8.63 -1.09 16.69; F102 9.63 2.08 17.35; Zn104 8.55 0.19 18.52; C105 9.86 -0.06 19.88; H106 9.81 0.74 20.62; H107 9.73 -1.01 20.40; H108 10.85 -0.04 19.42; C109 6.61 0.47 17.86; H110 6.29 -0.18 18.68; H111 6.39 1.50 18.12; H112 5.85 0.21 17.11", "the path's end": "Al84 7.03 0.25 16.32; O86 7.65 1.81 15.64; O87 6.47 -0.67 14.84; F100 10.03 0.66 15.27; F101 8.45 -0.52 16.95; F102 9.90 2.11 17.31; Zn104 10.37 -0.02 17.20; C105 11.86 -0.78 18.12; H106 12.00 -0.27 19.08; H107 11.68 -1.84 18.31; H108 12.77 -0.67 17.53; C109 5.68 0.46 17.68; H110 5.21 -0.50 17.92; H111 6.10 0.87 18.60; H112 4.87 1.12 17.36", "the deeper bound state": "Al83 5.52 0.42 13.89; Al84 7.22 0.09 16.25; F85 4.02 0.19 14.95; O86 7.68 1.73 15.67; O87 6.52 -0.76 14.78; F101 5.68 0.34 17.06; F103 3.63 -2.02 16.05; Zn104 3.73 -0.05 16.94; C105 2.23 0.31 18.08; H106 1.55 -0.54 18.06; H107 2.57 0.47 19.11; H108 1.68 1.20 17.76; C109 8.46 -0.90 17.34; H110 7.97 -1.66 17.95; H111 9.23 -1.40 16.75; H112 8.99 -0.23 18.03"}, "run_times": ["search for a molecule's low forms with the learned potential OrbMol-v2, 2 runs (6 to 9 atoms): 13 to 14 s each on 8 vCPUs (AMD EPYC, Intel Xeon).", "search for the step's paths with the learned potential PET-MAD and D3(BJ) (112 atoms): 5,768 s on 16 vCPUs (AMD EPYC).", "r²SCAN+rVV10 relaxation, with the learned potential PET-MAD choosing the steps, 13 runs (103 to 112 atoms): 50 to 142 s each on 16 vCPUs (AMD EPYC, AMD EPYC 9755, Intel Xeon).", "r²SCAN+rVV10 single point, with a search for lower electronic states, 18 runs (103 to 112 atoms): 43 to 273 s each on 16 vCPUs (AMD EPYC, AMD EPYC 9755, Intel Xeon).", "r²SCAN+rVV10 relaxation of a molecule in the DFT code, with the learned potential PET-MAD choosing the steps, 3 runs (6 to 9 atoms): 24 to 73 s each on 8 vCPUs (AMD EPYC, Intel Xeon).", "r²SCAN+rVV10 single point of a molecule in the DFT code, with a search for lower electronic states, 5 runs (6 to 9 atoms): 26 to 89 s each on 8 vCPUs (AMD EPYC, Intel Xeon).", "r²SCAN+rVV10 search for saddles and their ends in the DFT code, with the learned potential PET-MAD choosing the steps (112 atoms): 4,354 s on 16 vCPUs (Intel Xeon).", "rev-vdW-DF2 single point of a molecule in the DFT code, with a search for lower electronic states, 4 runs (6 to 9 atoms): 17 to 29 s each on 8 vCPUs (AMD EPYC, Intel Xeon).", "RPBE single point of a molecule in the DFT code, with a search for lower electronic states, 4 runs (6 to 9 atoms): 10 to 16 s each on 8 vCPUs (AMD EPYC, Intel Xeon).", "HSE06-D3(BJ) single point of a molecule in the DFT code, with a search for lower electronic states, 4 runs (6 to 9 atoms): 28 to 40 s each on 8 vCPUs (AMD EPYC, Intel Xeon).", "ωB97M-V single point of a molecule in the DFT code, with a search for lower electronic states, 2 runs (6 to 9 atoms): 78 to 161 s each on 8 vCPUs (Intel Xeon).", "rev-vdW-DF2 single point, with a search for lower electronic states, 4 runs (103 to 112 atoms): 45 to 72 s each on 16 vCPUs (AMD EPYC, AMD EPYC 9755, Intel Xeon).", "RPBE single point, with a search for lower electronic states, 4 runs (103 to 112 atoms): 21 to 49 s each on 16 vCPUs (AMD EPYC, AMD EPYC 9755, Intel Xeon).", "HSE06-D3(BJ) single point, with a search for lower electronic states, 2 runs (103 atoms): 11 to 14 s each on one H200.", "ωB97M-V single point, with a search for lower electronic states, 2 runs (103 atoms): 21 to 22 s each on one H200.", "rev-vdW-DF2 single points on 5 structures in the DFT code, with a search for lower electronic states (112 atoms): 398 s on 16 vCPUs (Intel Xeon).", "RPBE single points on 5 structures in the DFT code, with a search for lower electronic states (112 atoms): 234 s on 16 vCPUs (Intel Xeon).", "HSE06-D3(BJ) single points on 5 structures in the DFT code, with a search for lower electronic states (112 atoms): 100 s on one H100.", "ωB97M-V single points on 5 structures in the DFT code, with a search for lower electronic states (112 atoms): 114 s on one H100.", "r²SCAN+rVV10 force constants by finite differences in the DFT code, 6 runs (103 to 112 atoms): 274 to 1,567 s each on 16 vCPUs (AMD EPYC, AMD EPYC 9755, Intel Xeon).", "r²SCAN+rVV10 force constants by finite differences in the DFT code, 2 runs (6 to 9 atoms): 171 to 254 s each on 8 vCPUs (Intel Xeon).", "search for bound states with the learned potential PET-MAD and D3(BJ) (112 atoms): 287 s on 16 vCPUs (Intel Xeon).", "HSE06-D3(BJ) single point, with a search for lower electronic states, 2 runs (106 to 112 atoms): 15 to 19 s each on one H100.", "ωB97M-V single point, with a search for lower electronic states, 2 runs (106 to 112 atoms): 24 to 27 s each on one H100.", "search for low forms with the learned potential PET-MAD and D3(BJ), 3 runs (99 to 106 atoms): 1,318 to 3,802 s each on 16 vCPUs (AMD EPYC).", "search for low forms with the learned potential PET-MAD and D3(BJ) (103 atoms): 2,153 s on 32 vCPUs (Intel Xeon).", "r²SCAN+rVV10 relaxation of a molecule in the DFT code, with the learned potential OrbMol-v2 choosing the steps, 2 runs (6 to 9 atoms): 19 to 20 s each on 16 vCPUs (AMD EPYC).", "a run of the DFT code that needed more memory, 2 runs (6 to 9 atoms): 49 to 50 s each on 8 vCPUs (AMD EPYC).", "ωB97M-V single point of a molecule in the DFT code, with a search for lower electronic states, 2 runs (6 to 9 atoms): 17 to 18 s each on one H200."]}